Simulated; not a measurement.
{"formula": "K2Ca2SbP", "space_group": "P4mm", "property": "relaxed structure and formation energy", "method": {"name": "r²SCAN+rVV10", "program": "dft"}, "notes": ["A learned potential took the relaxation's first steps, and DFT finished it. No distortion of lower symmetry was looked for, except any that an order of spins or orbitals brings, so the crystal may be unstable against one.", "The values with spin–orbit coupling rest on a further run, with no atom moved. All the others leave it out.", "The hull is built from a list of measured and predicted phases of these elements, in the same method. Most of those were relaxed by a learned potential and then loosely by DFT, which in a few left the potential's cell as it was.", "A label such as K1 counts that element's sites, in the structure's order.", "The formation energy is relative to bcc K, fcc Ca, rhombohedral Sb and black P (measured enthalpies usually start from red P or else from white P, which lies higher).", "Our list of phases has no other structure of this formula, so none was compared.", "The gap in r²SCAN+rVV10 is typically 20 to 30% too narrow, by our tests.", "With spin–orbit coupling a gap in r²SCAN+rVV10 is usually too narrow, so it needn't be nearer the real one than the gap without."], "values": {"formation_energy_eV_per_atom": -0.954, "energy_above_hull_meV_per_atom": 31, "cohesive_energy_eV_per_atom": 3.06, "band_gap_eV": 1.95, "gap_is_direct": false, "least_direct_gap_eV": 2.06, "density_g_per_cm3": 2.49, "volume_Å3_per_atom": 34.52, "magnetic_order": "none", "formation_energy_with_spin_orbit_eV_per_atom": -0.954, "band_gap_with_spin_orbit_eV": 1.84, "least_direct_gap_with_spin_orbit_eV": 1.91, "dimensions_of_bonding": 3, "is_polar": true, "nearest_neighbours_Å": {"Ca–P": 2.9, "Ca–Sb": 3.11, "K–Sb": 3.37, "K–P": 3.41}, "neighbours": {"K1": "1 Sb at 3.37 Å, 4 Ca at 3.76 Å, 4 P at 3.89 Å and 4 K at 4.15 Å", "K2": "1 P at 3.41 Å, 4 Sb at 3.87 Å, 4 Ca at 4.03 Å and 4 K at 4.15 Å", "Ca": "2 P at 2.90 Å, 2 Sb at 3.11 Å, 4 Ca at 3.63 Å and 2 K at 3.76 Å", "Sb": "4 Ca at 3.11 Å and 5 K (1 at 3.37 and 4 at 3.87 Å) [1 more K at 4.51 Å]", "P": "4 Ca at 2.90 Å and 5 K (1 at 3.41 and 4 at 3.89 Å)"}, "lowest_mixture_of_other_formulas": [{"formula": "Ca3P2", "space_group": "C2/m", "share_of_atoms": 0.417, "formation_energy_eV_per_atom": -1.333, "structure_is_from": "OQMD"}, {"formula": "K3Sb", "space_group": "P6_3/mmc", "share_of_atoms": 0.333, "formation_energy_eV_per_atom": -0.551, "structure_is_from": "the Materials Project"}, {"formula": "KCaSb", "space_group": "Pnma", "share_of_atoms": 0.25, "formation_energy_eV_per_atom": -0.986, "structure_is_from": "our own calculations"}], "energy_above_that_mixture_meV_per_atom": 31}, "structure": {"cell": {"a": 5.129, "c": 7.873}, "sites": [["K", "1a", 0, 0, 0], ["K", "1b", 0.5, 0.5, 0.2555], ["Ca", "2c", 0.5, 0, 0.6507], ["Sb", "1a", 0, 0, 0.4274], ["P", "1b", 0.5, 0.5, 0.8222]], "relaxed_in": "r²SCAN+rVV10", "before_relaxation": {"source": "a calculated one from the Open Quantum Materials Database", "space_group": "P4mm", "cell": {"a": 5.159, "c": 7.993}, "sites": [["K", "1a", 0, 0, 0], ["K", "1b", 0.5, 0.5, 0.2554], ["Ca", "2c", 0.5, 0, 0.6502], ["Sb", "1a", 0, 0, 0.4256], ["P", "1b", 0.5, 0.5, 0.8177]]}}, "notes_on_the_results": {"notes": ["No moments survive from a start with parallel spins.", "The band gap is indirect, from X to M. The least direct gap lies at Γ."], "on_the_method": {"known_error": "On compounds with a large volume per atom in our tests, it missed measured formation enthalpies by 0.06 eV per atom and volumes by 1.7% on average. Its competing phases and elements may have used any of our builds. Put on one zero, their energies agreed within 0.13 meV per atom in nine of ten, but about one magnetic run in fifty ended in another state."}}, "run_times": {"relaxation_and_ground_state": ["The learned potential PET-MAD, first guess at the structure, which DFT may not use (6 atoms): 12 s on 4 vCPUs (AMD EPYC).", "r²SCAN+rVV10 single point, 3 runs (6 atoms): from 6 s (36 k-points) to 17 s (192 k-points) on 4 vCPUs (Intel Xeon), summing to 33 s.", "r²SCAN+rVV10 relaxation (6 atoms, 75 k-points, 5 steps): 13 s on 4 vCPUs (Intel Xeon).", "r²SCAN+rVV10 single point with band energies, 2 runs (6 atoms, 75 k-points): 12 s (bands at 10 k-points) and 15 s (bands at 39 k-points) on 4 vCPUs (Intel Xeon).", "r²SCAN+rVV10+SOC single point with band energies (6 atoms, 36 k-points, bands at 10 k-points): 13 s on 4 vCPUs (Intel Xeon).", "r²SCAN+rVV10+SOC single point with band energies (6 atoms, 36 k-points, with a search for the band edges over many further k-points): 13 s on 16 vCPUs (Intel Xeon).", "Together these used 10 vCPU-minutes."]}}